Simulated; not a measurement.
{"material": "amorphous Al₀.₉Hf₀.₁O₁.₅₅ on InGaAs₂", "family": "amorphous insulators on silicon, germanium and other cubic channels", "design": {"channel": "InGaAs2", "host": "Al", "guest": "Hf", "share": 0.1, "nitrogen": 0}, "what": "one periodic stack of amorphous Al₀.₉Hf₀.₁O₁.₅₅ and InGaAs₂(001), with two interfaces", "formula": "Al58Ga24Hf6In24As40O111", "method": "A stack is periodic, with two abrupt interfaces on InGaAs₂(001), and has no native oxide, interlayer, hydrogen or fixed charge. Both of the channel's faces end in Ga and In. The insulator has just enough extra anions to take the electrons of the faces' cut bonds. The channel is an unstrained, ordered cell of eight atoms, and not a random alloy. The insulator was melted and quenched between the faces by the learned potential PET-MAD, with every mass set to 25 u, under restraints that keep the channel whole, its back bonds free of anions, the anions apart and the film unpolarised. Then r²SCAN relaxed it for up to about eight steps at one k-point, with the channel's inner planes held, and lined up the two sides by the potentials at their atoms. The insulator's edges are medians over 6 cells of the glass alone, which PET-MAD quenched and r²SCAN relaxed. They are from PBE0 with 1/ε∞ of exact exchange, in one snapshot of PET-MAD's zero-point and 300 K vibrations. The channel's edges are HSE06's at r²SCAN's lattice, with the valence edge raised as spin–orbit coupling raises r²SCAN's. The code is our DFT code, but for the channel's lattice and spin–orbit shift and the glass's ε∞, which are VASP's.", "check_against_measurements": {"summary": "This method failed its check, against internal photoemission from one group on 12 channels and photoemission from seven groups on silicon. Between channels, a change in the insulator's conduction edge over the channel's valence edge was 0.68 eV off (root mean square), where 0.5 was allowed and predicting no change gives 0.70. A change of insulator was 0.69 eV off for electrons, against 0.64, and 0.87 for holes, against 0.92. Without silica, both were about twice as far off as predicting no change. Against internal photoemission, the conduction edges of insulators other than silica lay 0.5 eV too low on silicon, on average, and 0.5 eV too high on germanium. Barriers for holes were 0.7 eV too high on average, and Al₂O₃'s and HfO₂'s on silicon 0.9 to 2.3 eV too high. Nine of the alloy channels weren't compared, SiGe among them. The channel's gap, which the barrier for electrons subtracts, is unchecked, as are the density, the permittivity and the bonds.", "properties": {}}, "caveats": ["The potential feels no long-range field, and it sets where the ions near the interface end up, and so the interface's dipole. Melting eight pairs again in r²SCAN moved their mean barriers by up to 0.7 eV, and the standard errors leave that out.", "A stack has a gap if r²SCAN gives it over 0.3 eV at its one k-point. The others are averaged in, and the mean is unsound if they are the majority.", "By our own rule, a cell is partly crystallised if its cations' strongest Bragg peak is over half a perfect crystal's. Glassy ones have 0.15 to 0.4 of it, and some lie between.", "The hybrid's gaps of these glasses can miss those of real films by about 2 eV either way. Silica's is 9.9 eV against a measured 8.9 (Afanas'ev and Stesmans, 2000)."], "against_photoemission": "This very pair wasn't compared. In the check's Al₂O₃ on InGaAs₂, the insulator's conduction edge over the channel's valence edge is 0.27 eV below one group's measured value, and the barrier for holes is 1.33 eV above what follows from that group's gap of the insulator. This design may miss by another amount.", "this_stack": {"electron_barrier_ev": 2.703, "hole_barrier_ev": 3.883, "r2scan_gap_at_one_k_point_ev": 1.463}, "mean_of_all_stacks": {"electron_barrier_ev": 2.952, "hole_barrier_ev": 3.634, "percent_with_a_gap": 100.0}, "partly_crystallised": false, "strongest_bragg_peak_of_the_cations": 0.161, "mean_atom_of_the_channel_faces": {"bonds_to_insulator_anions": 2.188, "bonds_to_insulator_cations": 0.188, "bonds_along_the_face": 0.0, "share_with_under_four_bonds": 0.0}, "largest_force_left_ev_angstrom": 0.258, "quench_ps": 13.8, "structure_from_learned_potential": {"lattice_angstrom": [[11.782, 0.0, 0.0], [0.0, 11.782, 0.0], [0.0, 0.0, 32.711]], "sites_fractional": [["Ga", 0.9813, 0.9698, 0.4495], ["In", 0.2542, 0.2861, 0.4524], ["Ga", 0.9987, 0.5058, 0.4356], ["In", 0.2457, 0.7229, 0.4567], ["Ga", 0.5199, 0.0474, 0.4433], ["In", 0.7485, 0.2717, 0.4473], ["Ga", 0.5125, 0.5865, 0.4654], ["In", 0.7547, 0.763, 0.4552], ["As", 0.123, 0.3815, 0.3986], ["As", 0.3871, 0.1556, 0.4042], ["As", 0.1213, 0.8654, 0.4085], ["As", 0.3956, 0.6395, 0.4043], ["As", 0.6059, 0.3961, 0.4086], ["As", 0.8901, 0.1284, 0.4098], ["As", 0.6158, 0.884, 0.4084], ["As", 0.8772, 0.6415, 0.4025], ["Ga", 0.0026, 0.2468, 0.3603], ["In", 0.2528, 0.0059, 0.3639], ["Ga", 0.0041, 0.7546, 0.3595], ["In", 0.2624, 0.5094, 0.3586], ["Ga", 0.5122, 0.2636, 0.3596], ["In", 0.7548, 0.0056, 0.3619], ["Ga", 0.5074, 0.7607, 0.3593], ["In", 0.7487, 0.5, 0.3608], ["As", 0.1151, 0.125, 0.3152], ["As", 0.385, 0.375, 0.3152], ["As", 0.1151, 0.625, 0.3152], ["As", 0.385, 0.875, 0.3152], ["As", 0.6151, 0.125, 0.3152], ["As", 0.885, 0.375, 0.3152], ["As", 0.6151, 0.625, 0.3152], ["As", 0.885, 0.875, 0.3152], ["Ga", 0.0, 0.0, 0.2701], ["In", 0.25, 0.25, 0.2701], ["Ga", 0.0, 0.5, 0.2701], ["In", 0.25, 0.75, 0.2701], ["Ga", 0.5, 0.0, 0.2701], ["In", 0.75, 0.25, 0.2701], ["Ga", 0.5, 0.5, 0.2701], ["In", 0.75, 0.75, 0.2701], ["As", 0.1151, 0.375, 0.2251], ["As", 0.385, 0.125, 0.2251], ["As", 0.1151, 0.875, 0.2251], ["As", 0.385, 0.625, 0.2251], ["As", 0.6151, 0.375, 0.2251], ["As", 0.885, 0.125, 0.2251], ["As", 0.6151, 0.875, 0.2251], ["As", 0.885, 0.625, 0.2251], ["Ga", 0.0, 0.25, 0.1801], ["In", 0.25, 0.0, 0.1801], ["Ga", 0.0, 0.75, 0.1801], ["In", 0.25, 0.5, 0.1801], ["Ga", 0.5, 0.25, 0.1801], ["In", 0.75, 0.0, 0.1801], ["Ga", 0.5, 0.75, 0.1801], ["In", 0.75, 0.5, 0.1801], ["As", 0.1151, 0.125, 0.1351], ["As", 0.385, 0.375, 0.1351], ["As", 0.1151, 0.625, 0.1351], ["As", 0.385, 0.875, 0.1351], ["As", 0.6151, 0.125, 0.1351], ["As", 0.885, 0.375, 0.1351], ["As", 0.6151, 0.625, 0.1351], ["As", 0.885, 0.875, 0.1351], ["Ga", 0.0136, 0.9907, 0.0919], ["In", 0.2587, 0.2422, 0.0898], ["Ga", 0.0043, 0.5016, 0.0872], ["In", 0.2459, 0.752, 0.0882], ["Ga", 0.5037, 0.9971, 0.0926], ["In", 0.7474, 0.2538, 0.093], ["Ga", 0.5012, 0.506, 0.0883], ["In", 0.758, 0.7386, 0.0875], ["As", 0.1206, 0.3656, 0.0445], ["As", 0.4035, 0.121, 0.0464], ["As", 0.1113, 0.8719, 0.0418], ["As", 0.3814, 0.6274, 0.0419], ["As", 0.6326, 0.3848, 0.045], ["As", 0.8833, 0.1172, 0.0556], ["As", 0.6042, 0.8627, 0.0481], ["As", 0.8947, 0.6249, 0.0351], ["Ga", 0.9863, 0.2364, 0.0087], ["In", 0.2756, 0.98, 0.0058], ["Ga", 0.9725, 0.7645, 0.9803], ["In", 0.2733, 0.4715, 0.0008], ["Ga", 0.52, 0.2544, 0.0045], ["In", 0.752, 0.9835, 0.0138], ["Ga", 0.4799, 0.767, 0.9953], ["In", 0.7881, 0.4625, 0.9935], ["O", 0.9427, 0.8785, 0.7171], ["Al", 0.6255, 0.1214, 0.8253], ["O", 0.1339, 0.459, 0.7119], ["O", 0.6608, 0.5162, 0.5825], ["Al", 0.2008, 0.8003, 0.647], ["Hf", 0.3724, 0.5234, 0.5385], ["O", 0.3081, 0.1931, 0.62], ["Al", 0.572, 0.9709, 0.8825], ["Al", 0.8761, 0.0855, 0.7909], ["Al", 0.6795, 0.5273, 0.5254], ["Al", 0.5603, 0.3568, 0.8242], ["Al", 0.3996, 0.311, 0.6291], ["Al", 0.7962, 0.2905, 0.8533], ["O", 0.4367, 0.6376, 0.5879], ["O", 0.5315, 0.4725, 0.9274], ["O", 0.8275, 0.2562, 0.9051], ["O", 0.026, 0.8459, 0.8765], ["O", 0.2674, 0.4122, 0.5061], ["O", 0.8591, 0.3945, 0.8206], ["Al", 0.346, 0.9524, 0.5267], ["O", 0.5237, 0.2274, 0.6433], ["Al", 0.7021, 0.1789, 0.9277], ["Al", 0.8411, 0.3733, 0.6992], ["O", 0.1262, 0.288, 0.9293], ["O", 0.8908, 0.9886, 0.901], ["Al", 0.593, 0.7559, 0.9128], ["O", 0.6564, 0.6425, 0.8801], ["Al", 0.4237, 0.385, 0.937], ["O", 0.8386, 0.5589, 0.5304], ["O", 0.2501, 0.0558, 0.5446], ["Al", 0.8293, 0.8471, 0.8984], ["Al", 0.7104, 0.4387, 0.6283], ["Al", 0.9596, 0.5583, 0.6436], ["Al", 0.1967, 0.1497, 0.5874], ["O", 0.4277, 0.4149, 0.5902], ["O", 0.289, 0.4694, 0.9378], ["Al", 0.01, 0.9903, 0.8681], ["Al", 0.63, 0.6669, 0.755], ["Al", 0.7606, 0.4478, 0.7847], ["Al", 0.145, 0.5013, 0.5128], ["Hf", 0.4235, 0.8068, 0.6093], ["O", 0.1074, 0.2013, 0.5467], ["O", 0.932, 0.6497, 0.6059], ["O", 0.6005, 0.8093, 0.763], ["O", 0.0551, 0.8478, 0.6467], ["O", 0.2357, 0.6704, 0.6688], ["Al", 0.4033, 0.5148, 0.7815], ["Al", 0.2293, 0.3742, 0.9024], ["O", 0.0971, 0.7271, 0.9518], ["Hf", 0.7231, 0.8861, 0.5882], ["Al", 0.1359, 0.0934, 0.5111], ["Al", 0.3391, 0.3155, 0.7139], ["Al", 0.0945, 0.3422, 0.6655], ["O", 0.7016, 0.5838, 0.7986], ["Hf", 0.5818, 0.1989, 0.7154], ["O", 0.2551, 0.8346, 0.511], ["Al", 0.1591, 0.4262, 0.763], ["O", 0.7099, 0.0504, 0.6157], ["O", 0.8174, 0.7891, 0.5498], ["O", 0.5085, 0.2168, 0.8333], ["Al", 0.6469, 0.4958, 0.8997], ["Al", 0.0142, 0.9803, 0.6207], ["Al", 0.5222, 0.5272, 0.6059], ["O", 0.937, 0.05, 0.6618], ["O", 0.6561, 0.6362, 0.485], ["Al", 0.8313, 0.6084, 0.7219], ["Al", 0.8889, 0.4204, 0.5164], ["O", 0.428, 0.0479, 0.8882], ["O", 0.5926, 0.2398, 0.9558], ["O", 0.3993, 0.3433, 0.9883], ["O", 0.8021, 0.9581, 0.7783], ["O", 0.621, 0.1827, 0.5556], ["O", 0.8954, 0.9051, 0.9805], ["O", 0.958, 0.1157, 0.745], ["Al", 0.9387, 0.8869, 0.5301], ["Al", 0.1476, 0.137, 0.9342], ["Al", 0.5826, 0.4676, 0.709], ["O", 0.4617, 0.4585, 0.8251], ["Al", 0.9841, 0.7386, 0.8407], ["O", 0.687, 0.8755, 0.908], ["Al", 0.1794, 0.7496, 0.5486], ["O", 0.5797, 0.484, 0.6526], ["Al", 0.0563, 0.2284, 0.7338], ["Al", 0.106, 0.1825, 0.8403], ["O", 0.0303, 0.759, 0.5384], ["Al", 0.7347, 0.2838, 0.5539], ["Al", 0.1389, 0.769, 0.9031], ["O", 0.4588, 0.019, 0.4975], ["O", 0.9824, 0.468, 0.907], ["O", 0.9975, 0.072, 0.8227], ["O", 0.0029, 0.7929, 0.7933], ["O", 0.1093, 0.5803, 0.4695], ["O", 0.9091, 0.4017, 0.4644], ["O", 0.7757, 0.1709, 0.8195], ["Al", 0.7869, 0.0209, 0.6608], ["O", 0.8039, 0.7206, 0.7536], ["O", 0.0891, 0.4857, 0.6412], ["Al", 0.6433, 0.9418, 0.7782], ["O", 0.0105, 0.2876, 0.8624], ["O", 0.65, 0.1075, 0.8845], ["Al", 0.7544, 0.6632, 0.8397], ["O", 0.0907, 0.2957, 0.7795], ["O", 0.7708, 0.5067, 0.9312], ["O", 0.1497, 0.0225, 0.7085], ["O", 0.7751, 0.0917, 0.9631], ["O", 0.6703, 0.3804, 0.863], ["O", 0.9308, 0.6541, 0.6854], ["O", 0.3879, 0.1637, 0.7058], ["O", 0.9697, 0.3005, 0.696], ["Al", 0.9682, 0.3198, 0.9213], ["O", 0.6363, 0.1298, 0.4719], ["O", 0.876, 0.8752, 0.4781], ["O", 0.7014, 0.1001, 0.6927], ["O", 0.8437, 0.4608, 0.6531], ["O", 0.173, 0.14, 0.4643], ["Al", 0.3829, 0.1782, 0.8642], ["O", 0.1863, 0.4492, 0.8592], ["O", 0.3192, 0.9041, 0.6559], ["O", 0.2517, 0.1893, 0.8395], ["O", 0.6047, 0.9711, 0.8291], ["O", 0.2392, 0.7867, 0.5953], ["O", 0.8085, 0.8715, 0.6491], ["O", 0.0343, 0.4332, 0.5386], ["O", 0.5901, 0.8119, 0.6143], ["O", 0.9296, 0.9605, 0.5783], ["O", 0.0213, 0.1226, 0.9657], ["O", 0.6874, 0.5844, 0.7118], ["Hf", 0.2693, 0.0718, 0.6717], ["O", 0.0829, 0.2768, 0.6166], ["O", 0.3086, 0.6159, 0.7983], ["O", 0.489, 0.3494, 0.7167], ["O", 0.876, 0.7246, 0.9285], ["Al", 0.025, 0.3057, 0.5688], ["O", 0.3153, 0.4011, 0.6656], ["O", 0.1464, 0.0481, 0.6223], ["O", 0.0313, 0.9911, 0.5042], ["O", 0.2519, 0.8524, 0.898], ["O", 0.1795, 0.2439, 0.699], ["O", 0.3079, 0.4041, 0.7579], ["O", 0.3834, 0.6423, 0.4947], ["O", 0.3904, 0.8797, 0.9721], ["O", 0.884, 0.2918, 0.5511], ["Hf", 0.0102, 0.4518, 0.844], ["Al", 0.5942, 0.0697, 0.5194], ["O", 0.7194, 0.3013, 0.6077], ["O", 0.2606, 0.0544, 0.9488], ["O", 0.5097, 0.5644, 0.7465], ["O", 0.3597, 0.2925, 0.9003], ["O", 0.6656, 0.9573, 0.5394], ["Al", 0.9264, 0.7993, 0.6703], ["O", 0.2114, 0.601, 0.5454], ["O", 0.1124, 0.6639, 0.8615], ["Al", 0.3616, 0.9292, 0.9173], ["O", 0.0935, 0.525, 0.7964], ["Al", 0.0041, 0.0107, 0.709], ["O", 0.6968, 0.3389, 0.6994], ["Al", 0.2044, 0.5818, 0.8307], ["Al", 0.6307, 0.1768, 0.6118], ["Al", 0.8866, 0.5836, 0.9113], ["O", 0.4283, 0.9139, 0.5678], ["Al", 0.9084, 0.6732, 0.5557], ["O", 0.826, 0.7931, 0.8469], ["Al", 0.2114, 0.5277, 0.6725], ["O", 0.7279, 0.381, 0.5133], ["O", 0.4858, 0.8497, 0.8973], ["Al", 0.8884, 0.835, 0.7654], ["O", 0.8559, 0.4685, 0.7417], ["O", 0.5279, 0.4908, 0.5146], ["Al", 0.9072, 0.0318, 0.9519], ["O", 0.8943, 0.6, 0.8547], ["O", 0.1028, 0.0892, 0.8869], ["O", 0.6051, 0.0941, 0.7667], ["O", 0.6496, 0.3521, 0.7803], ["O", 0.5779, 0.7028, 0.9611], ["O", 0.9148, 0.3372, 0.974]]}, "structure_after_r2scan": {"lattice_angstrom": [[11.782, 0.0, 0.0], [0.0, 11.782, 0.0], [0.0, 0.0, 32.711]], "sites_fractional": [["Ga", 0.9667, 0.9648, 0.4512], ["In", 0.2401, 0.2808, 0.4529], ["Ga", 0.9847, 0.5046, 0.4353], ["In", 0.2294, 0.7212, 0.4564], ["Ga", 0.5072, 0.0437, 0.4433], ["In", 0.7365, 0.2615, 0.4451], ["Ga", 0.494, 0.5927, 0.466], ["In", 0.7419, 0.7594, 0.455], ["As", 0.1129, 0.3806, 0.3992], ["As", 0.3784, 0.1557, 0.404], ["As", 0.1097, 0.8646, 0.4092], ["As", 0.3863, 0.6425, 0.404], ["As", 0.5963, 0.3914, 0.4083], ["As", 0.8853, 0.1252, 0.4101], ["As", 0.6063, 0.8825, 0.4083], ["As", 0.8673, 0.6418, 0.4019], ["Ga", 0.9986, 0.2445, 0.3599], ["In", 0.2478, 0.0019, 0.3645], ["Ga", 0.9995, 0.7516, 0.3594], ["In", 0.258, 0.5053, 0.3595], ["Ga", 0.5087, 0.2601, 0.3592], ["In", 0.7507, 0.0019, 0.3621], ["Ga", 0.5041, 0.7575, 0.3588], ["In", 0.7428, 0.4947, 0.3611], ["As", 0.1151, 0.125, 0.3152], ["As", 0.385, 0.375, 0.3152], ["As", 0.1151, 0.625, 0.3152], ["As", 0.385, 0.875, 0.3152], ["As", 0.6151, 0.125, 0.3152], ["As", 0.885, 0.375, 0.3152], ["As", 0.6151, 0.625, 0.3152], ["As", 0.885, 0.875, 0.3152], ["Ga", 0.0, 0.0, 0.2701], ["In", 0.25, 0.25, 0.2701], ["Ga", 0.0, 0.5, 0.2701], ["In", 0.25, 0.75, 0.2701], ["Ga", 0.5, 0.0, 0.2701], ["In", 0.75, 0.25, 0.2701], ["Ga", 0.5, 0.5, 0.2701], ["In", 0.75, 0.75, 0.2701], ["As", 0.1151, 0.375, 0.2251], ["As", 0.385, 0.125, 0.2251], ["As", 0.1151, 0.875, 0.2251], ["As", 0.385, 0.625, 0.2251], ["As", 0.6151, 0.375, 0.2251], ["As", 0.885, 0.125, 0.2251], ["As", 0.6151, 0.875, 0.2251], ["As", 0.885, 0.625, 0.2251], ["Ga", 0.0, 0.25, 0.1801], ["In", 0.25, 0.0, 0.1801], ["Ga", 0.0, 0.75, 0.1801], ["In", 0.25, 0.5, 0.1801], ["Ga", 0.5, 0.25, 0.1801], ["In", 0.75, 0.0, 0.1801], ["Ga", 0.5, 0.75, 0.1801], ["In", 0.75, 0.5, 0.1801], ["As", 0.1151, 0.125, 0.1351], ["As", 0.385, 0.375, 0.1351], ["As", 0.1151, 0.625, 0.1351], ["As", 0.385, 0.875, 0.1351], ["As", 0.6151, 0.125, 0.1351], ["As", 0.885, 0.375, 0.1351], ["As", 0.6151, 0.625, 0.1351], ["As", 0.885, 0.875, 0.1351], ["Ga", 0.0145, 0.9894, 0.0916], ["In", 0.2565, 0.243, 0.0891], ["Ga", 0.0031, 0.4976, 0.0867], ["In", 0.2435, 0.7527, 0.0877], ["Ga", 0.5042, 0.9964, 0.0918], ["In", 0.7497, 0.2498, 0.0921], ["Ga", 0.4991, 0.5046, 0.0884], ["In", 0.7562, 0.7379, 0.0878], ["As", 0.11, 0.355, 0.0425], ["As", 0.3981, 0.1171, 0.0456], ["As", 0.1026, 0.8664, 0.0408], ["As", 0.3739, 0.6195, 0.0416], ["As", 0.6258, 0.3783, 0.0454], ["As", 0.8751, 0.1019, 0.0535], ["As", 0.5993, 0.8548, 0.0472], ["As", 0.8835, 0.6131, 0.0353], ["Ga", 0.9747, 0.2194, 0.0063], ["In", 0.2716, 0.9717, 0.0064], ["Ga", 0.9529, 0.7342, 0.9776], ["In", 0.2581, 0.4673, 0.9989], ["Ga", 0.5097, 0.2531, 0.0044], ["In", 0.7519, 0.9616, 0.0095], ["Ga", 0.4758, 0.7532, 0.9952], ["In", 0.7772, 0.4474, 0.992], ["O", 0.9342, 0.8715, 0.7248], ["Al", 0.6086, 0.0988, 0.8296], ["O", 0.1071, 0.4778, 0.7116], ["O", 0.6365, 0.5218, 0.582], ["Al", 0.1785, 0.7992, 0.6464], ["Hf", 0.3515, 0.5243, 0.538], ["O", 0.2793, 0.193, 0.6199], ["Al", 0.5636, 0.9463, 0.8856], ["Al", 0.8607, 0.079, 0.7929], ["Al", 0.6591, 0.5291, 0.5253], ["Al", 0.5373, 0.3303, 0.8251], ["Al", 0.3722, 0.3102, 0.6269], ["Al", 0.7797, 0.2725, 0.8542], ["O", 0.4145, 0.6413, 0.5876], ["O", 0.5025, 0.4687, 0.9184], ["O", 0.8101, 0.2384, 0.9052], ["O", 0.9994, 0.8181, 0.8912], ["O", 0.2483, 0.4118, 0.5063], ["O", 0.8334, 0.3752, 0.8196], ["Al", 0.328, 0.951, 0.5264], ["O", 0.4956, 0.2325, 0.6377], ["Al", 0.6855, 0.1656, 0.9283], ["Al", 0.8159, 0.3782, 0.6983], ["O", 0.1109, 0.2584, 0.9237], ["O", 0.8675, 0.9756, 0.8912], ["Al", 0.5865, 0.732, 0.9127], ["O", 0.6503, 0.6239, 0.8771], ["Al", 0.4053, 0.3768, 0.9351], ["O", 0.8199, 0.5596, 0.5316], ["O", 0.2318, 0.0538, 0.5449], ["Al", 0.8256, 0.8273, 0.9051], ["Al", 0.6885, 0.4449, 0.6262], ["Al", 0.9345, 0.5616, 0.6467], ["Al", 0.1715, 0.1454, 0.5872], ["O", 0.4023, 0.4201, 0.5901], ["O", 0.2655, 0.4494, 0.9355], ["Al", 0.9917, 0.9458, 0.8598], ["Al", 0.5919, 0.6465, 0.7586], ["Al", 0.7337, 0.4266, 0.7845], ["Al", 0.1256, 0.5008, 0.5127], ["Hf", 0.4032, 0.8083, 0.6099], ["O", 0.0877, 0.199, 0.5452], ["O", 0.9066, 0.6526, 0.6089], ["O", 0.6004, 0.7902, 0.7659], ["O", 0.0313, 0.8447, 0.6498], ["O", 0.2162, 0.667, 0.6656], ["Al", 0.3772, 0.4966, 0.7806], ["Al", 0.2133, 0.3499, 0.8996], ["O", 0.089, 0.6951, 0.9573], ["Hf", 0.7057, 0.8891, 0.5914], ["Al", 0.1194, 0.0898, 0.5107], ["Al", 0.313, 0.3091, 0.7124], ["Al", 0.0657, 0.3369, 0.6629], ["O", 0.6741, 0.5627, 0.7978], ["Hf", 0.5756, 0.2065, 0.7273], ["O", 0.2348, 0.8349, 0.5107], ["Al", 0.1347, 0.4418, 0.7609], ["O", 0.6888, 0.055, 0.62], ["O", 0.7951, 0.7888, 0.5517], ["O", 0.4876, 0.1919, 0.8342], ["Al", 0.629, 0.4789, 0.8967], ["Al", 0.9898, 0.977, 0.6236], ["Al", 0.4979, 0.5308, 0.6058], ["O", 0.9168, 0.0459, 0.666], ["O", 0.639, 0.638, 0.4852], ["Al", 0.8149, 0.6076, 0.7315], ["Al", 0.8678, 0.4214, 0.5156], ["O", 0.415, 0.0241, 0.8894], ["O", 0.583, 0.2374, 0.9556], ["O", 0.3927, 0.3458, 0.9876], ["O", 0.79, 0.948, 0.7812], ["O", 0.605, 0.1816, 0.5552], ["O", 0.8775, 0.8807, 0.9656], ["O", 0.9379, 0.1193, 0.7466], ["Al", 0.9162, 0.8861, 0.5321], ["Al", 0.1303, 0.1068, 0.9321], ["Al", 0.5591, 0.4639, 0.7068], ["O", 0.4436, 0.4336, 0.8205], ["Al", 0.9699, 0.7203, 0.8489], ["O", 0.6775, 0.8538, 0.9108], ["Al", 0.1584, 0.751, 0.5482], ["O", 0.5602, 0.4913, 0.6525], ["Al", 0.0254, 0.2403, 0.7347], ["Al", 0.0868, 0.1477, 0.847], ["O", 0.0082, 0.7587, 0.5403], ["Al", 0.7149, 0.2847, 0.5533], ["Al", 0.1268, 0.747, 0.9097], ["O", 0.4431, 0.0166, 0.4972], ["O", 0.9636, 0.4397, 0.9008], ["O", 0.986, 0.0576, 0.8206], ["O", 0.996, 0.8357, 0.8137], ["O", 0.0937, 0.5805, 0.4693], ["O", 0.8918, 0.4027, 0.4637], ["O", 0.7559, 0.1549, 0.8211], ["Al", 0.7646, 0.0268, 0.6654], ["O", 0.8347, 0.696, 0.7737], ["O", 0.0607, 0.4817, 0.6407], ["Al", 0.6335, 0.9261, 0.7814], ["O", 0.9883, 0.2585, 0.8596], ["O", 0.6308, 0.0892, 0.8865], ["Al", 0.7492, 0.65, 0.8342], ["O", 0.0512, 0.3224, 0.7779], ["O", 0.7516, 0.4764, 0.9285], ["O", 0.1313, 0.0177, 0.7086], ["O", 0.7624, 0.0745, 0.9604], ["O", 0.6497, 0.359, 0.8611], ["O", 0.9021, 0.6543, 0.6902], ["O", 0.3554, 0.1605, 0.7058], ["O", 0.9414, 0.3031, 0.6943], ["Al", 0.9537, 0.2969, 0.9191], ["O", 0.6246, 0.1234, 0.472], ["O", 0.8591, 0.873, 0.4792], ["O", 0.6881, 0.1145, 0.698], ["O", 0.8176, 0.4646, 0.6532], ["O", 0.1592, 0.1333, 0.4637], ["Al", 0.3662, 0.1543, 0.8672], ["O", 0.1679, 0.4284, 0.8567], ["O", 0.2985, 0.9009, 0.656], ["O", 0.2309, 0.1698, 0.8443], ["O", 0.5924, 0.9481, 0.832], ["O", 0.2155, 0.7912, 0.5947], ["O", 0.7852, 0.8749, 0.6565], ["O", 0.0145, 0.4311, 0.5376], ["O", 0.5698, 0.8155, 0.6164], ["O", 0.9026, 0.9578, 0.5815], ["O", 0.0016, 0.1046, 0.9618], ["O", 0.6708, 0.5903, 0.7167], ["Hf", 0.2481, 0.067, 0.6714], ["O", 0.0566, 0.2709, 0.615], ["O", 0.2921, 0.6001, 0.8009], ["O", 0.4655, 0.3435, 0.7165], ["O", 0.8602, 0.6854, 0.9301], ["Al", 0.0036, 0.3025, 0.5668], ["O", 0.2882, 0.3988, 0.6645], ["O", 0.1216, 0.0434, 0.622], ["O", 0.0115, 0.9894, 0.5064], ["O", 0.2388, 0.8305, 0.9024], ["O", 0.1472, 0.2501, 0.7001], ["O", 0.2787, 0.398, 0.7559], ["O", 0.3631, 0.6447, 0.4944], ["O", 0.3869, 0.8692, 0.9731], ["O", 0.8634, 0.2896, 0.5493], ["Hf", 0.9948, 0.421, 0.837], ["Al", 0.5777, 0.0675, 0.5199], ["O", 0.6985, 0.3063, 0.607], ["O", 0.2496, 0.0389, 0.9487], ["O", 0.4796, 0.5531, 0.7446], ["O", 0.348, 0.2749, 0.9003], ["O", 0.6472, 0.9583, 0.5429], ["Al", 0.9048, 0.8007, 0.6762], ["O", 0.1909, 0.6019, 0.5451], ["O", 0.1042, 0.655, 0.8653], ["Al", 0.3521, 0.9067, 0.9187], ["O", 0.074, 0.5327, 0.7981], ["Al", 0.9872, 0.0089, 0.7128], ["O", 0.672, 0.3474, 0.7016], ["Al", 0.1876, 0.5687, 0.8341], ["Al", 0.609, 0.1804, 0.6116], ["Al", 0.8664, 0.5519, 0.9071], ["O", 0.4092, 0.9128, 0.5678], ["Al", 0.8867, 0.6736, 0.5581], ["O", 0.8161, 0.7734, 0.852], ["Al", 0.1871, 0.5256, 0.6704], ["O", 0.7078, 0.3847, 0.5137], ["O", 0.4758, 0.825, 0.8984], ["Al", 0.8898, 0.833, 0.7757], ["O", 0.8319, 0.4603, 0.7437], ["O", 0.5073, 0.4941, 0.5139], ["Al", 0.8905, 0.0194, 0.9416], ["O", 0.8852, 0.5798, 0.8512], ["O", 0.0833, 0.0434, 0.8868], ["O", 0.5892, 0.0749, 0.7707], ["O", 0.6271, 0.3193, 0.7789], ["O", 0.5707, 0.681, 0.9616], ["O", 0.9073, 0.3238, 0.972]]}, "definitions": "The barrier for holes is the channel's valence edge less the insulator's, and that for electrons is the insulator's conduction edge less the channel's. By our own rule, the glass's valence edge passes over one filled level for every 20 anions, which in oxides usually puts it 0.2 to 0.7 eV under the highest, and with nitrogen can put it further. Its conduction edge passes over up to as many empty levels that are spread over fewer than ten atoms.", "run_times": ["r²SCAN and HSE06 on the channel's crystal in our DFT code (8 atoms): 279 s on 16 vCPUs (AMD EPYC).", "melt, quench and vibrations of the glass with PET-MAD, 6 runs (120 atoms): 1,011 to 3,952 s each on 4 vCPUs (AMD EPYC, Intel Xeon).", "r²SCAN relaxation of the glass in our DFT code, 6 runs (120 atoms): 106 to 282 s each on 16 vCPUs (AMD EPYC, Intel Xeon).", "levels of the glass in our DFT code, once with HSE06 and twice with dielectric-dependent PBE0, 6 runs (120 atoms): 231 to 403 s each on 16 vCPUs (AMD EPYC, Intel Xeon).", "melt and quench of the insulator on the channel with PET-MAD, 10 runs (263 atoms): 598 to 1,430 s each on 16 vCPUs (AMD EPYC, Intel Xeon).", "r²SCAN relaxation of the stack in our DFT code, 10 runs (263 atoms): 203 to 567 s each on 16 vCPUs (AMD EPYC, Intel Xeon)."]}